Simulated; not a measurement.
{"formula": "NaMnF3", "space_group": "Pnma", "property": "phonon spectrum", "method": {"name": "harmonic phonons by finite displacements in r²SCAN+U", "program": "The DFT code for the forces and phonopy 4.13 for the interpolation, with our own scripts for the force constants and sums", "known_error": "In our tests of r²SCAN on magnetic insulators, mostly with a U, the highest optical frequency at Γ, without any longitudinal shift, was typically 1% from the measured one and at worst 35% (17 crystals), and the entropy, which lacks the spins' part, up to 22% too low (4)."}, "notes": ["The force constants are from frozen waves at 8 distinct wavevectors, on a superlattice that is at least 11 Å across.", "The LO–TO splitting is from Born charges and ε∞ found by perturbation theory with PBEsol+U, on the crystal as relaxed in PBEsol+U, with a U of 3.9 eV on Mn, so the longitudinal modes and the highest frequency are less sure than the rest.", "The optical frequencies at Γ are without the shift of the longitudinal modes.", "The sums over the modes are given whether or not the crystal survives to each temperature, and leave out anharmonicity, thermal expansion and the spins' part.", "An instability between the calculated wavevectors could be missed, as could a weak one to a uniform strain.", "The Debye temperature is that of a Debye spectrum with the same mean frequency, and can lie far from the usual one, which rests on the sound waves.", "The dispersion's lines are in the reciprocal axes of the conventional cell, and run from Γ up to the wave that doubles the primitive cell. A point with * is interpolated, which is least sure for the lowest branches, and can make a real mode imaginary. At ζ = 0 the longitudinal modes have their shift for that direction.", "Wavevectors q are in the reciprocal axes of the conventional cell.", "The remaining notes are on the crystal's structure and ground state.", "In our tests on five chlorides and bromides, the gap in r²SCAN with a U was up to 1.5 eV too narrow. We have tested no fluoride, whose gap may be several eV too narrow.", "r²SCAN+U can choose the wrong magnetic order, or give one to a crystal that really has none."], "caution": "Some of these results are doubtful; see the notes after them.", "structure": {"cell": {"a": 5.756, "b": 7.968, "c": 5.506}, "sites": [["Na", "4c", 0.0616, 0.25, 0.5182], ["Mn", "4a", 0, 0, 0], ["F", "4c", 0.4428, 0.25, 0.3757], ["F", "8d", 0.1951, 0.5656, 0.3098]], "relaxed_in": "r²SCAN+U (U = 1.7 eV on Mn)", "starting_structure": "a measured one from the Crystallography Open Database"}, "values": {"has_imaginary_modes": null, "highest_frequency_cm-1": 494, "optical_frequencies_at_gamma_cm-1": [16, 59, 90, 90, 92, 96, 113, 118, 119, 126, 132, 138, 139, 140, 152, 154, 158, 159, 180, 186, 187, 191, 199, 201, 202, 204, 214, 215, 225, 227, 234, 235, 248, 260, 260, 267, 267, 275, 278, 278, 279, 288, 291, 299, 307, 309, 315, 353, 354, 358, 382, 384, 391, 397, 417, 455, 468], "highest_longitudinal_frequency_at_gamma_cm-1": 494, "frequencies_at_zone_boundary_cm-1": {"q = (1/2, 0, 1/2)": [34, 34, 78, 78, 81, 81, 101, 101, 106, 106, 115, 115, 121, 121, 143, 143, 147, 147, 148, 148, 153, 153, 157, 157, 169, 169, 191, 191, 225, 225, 230, 230, 232, 232, 241, 241, 260, 260, 271, 271, 291, 291, 294, 294, 302, 302, 303, 303, 353, 353, 357, 357, 384, 384, 388, 388, 436, 436, 442, 442], "q = (0, 0, 1/2)": [47, 47, 66, 66, 78, 78, 92, 92, 102, 102, 106, 106, 122, 122, 131, 131, 151, 151, 154, 154, 170, 170, 190, 190, 191, 191, 215, 215, 220, 220, 222, 222, 235, 235, 238, 238, 255, 255, 262, 262, 264, 264, 273, 273, 318, 318, 319, 319, 331, 331, 343, 343, 357, 357, 365, 365, 464, 464, 474, 474], "q = (1/2, 0, 0)": [48, 48, 75, 75, 76, 76, 93, 93, 102, 102, 123, 123, 127, 127, 133, 133, 147, 147, 151, 151, 172, 172, 189, 189, 190, 190, 213, 213, 217, 217, 230, 230, 236, 236, 241, 241, 253, 253, 254, 254, 274, 274, 279, 279, 308, 308, 316, 316, 321, 321, 353, 353, 360, 360, 362, 362, 462, 462, 478, 478], "q = (0, 1/2, 0)": [50, 50, 54, 54, 72, 72, 89, 89, 101, 101, 119, 119, 128, 128, 150, 150, 155, 155, 168, 168, 175, 175, 178, 178, 184, 184, 194, 194, 212, 212, 223, 223, 244, 244, 248, 248, 253, 253, 267, 267, 279, 279, 282, 282, 296, 296, 302, 302, 326, 326, 327, 327, 381, 381, 394, 394, 450, 450, 466, 466], "q = (0, 1/2, 1/2)": [63, 63, 65, 65, 78, 78, 87, 87, 111, 111, 115, 115, 122, 122, 122, 122, 150, 150, 152, 152, 175, 175, 180, 180, 209, 209, 210, 210, 217, 217, 232, 232, 240, 240, 244, 244, 254, 254, 255, 255, 259, 259, 271, 271, 308, 308, 318, 318, 338, 338, 340, 340, 355, 355, 358, 358, 472, 472, 473, 473], "q = (1/2, 1/2, 0)": [63, 63, 63, 63, 88, 88, 88, 88, 110, 110, 110, 110, 132, 132, 132, 132, 154, 154, 154, 154, 180, 180, 180, 180, 210, 210, 210, 210, 228, 228, 228, 228, 237, 237, 237, 237, 254, 254, 254, 254, 269, 269, 269, 269, 305, 305, 305, 305, 340, 340, 340, 340, 359, 359, 359, 359, 474, 474, 474, 474], "q = (1/2, 1/2, 1/2)": [80, 80, 80, 80, 92, 92, 92, 92, 107, 107, 107, 107, 114, 114, 114, 114, 144, 144, 144, 144, 156, 156, 156, 156, 200, 200, 200, 200, 230, 230, 230, 230, 243, 243, 243, 243, 262, 262, 262, 262, 273, 273, 273, 273, 321, 321, 321, 321, 337, 337, 337, 337, 385, 385, 385, 385, 447, 447, 447, 447]}, "dispersion_cm-1": {"(ζ, 0, 0)": {"ζ = 0": [0, 0, 0, 16, 59, 90, 90, 92, 108, 113, 118, 119, 126, 132, 138, 139, 140, 153, 158, 159, 161, 180, 186, 187, 191, 199, 201, 202, 204, 214, 215, 225, 227, 233, 248, 260, 260, 267, 267, 275, 278, 278, 279, 285, 288, 291, 299, 307, 310, 315, 354, 355, 358, 382, 391, 397, 417, 455, 468, 494], "ζ = 1/4*": [37, 43, 58, 67, 74, 83, 88, 90, 97, 106, 109, 116, 127, 128, 130, 138, 146, 149, 154, 166, 171, 174, 177, 181, 195, 195, 211, 212, 213, 216, 223, 229, 229, 231, 245, 255, 255, 257, 260, 267, 268, 275, 281, 294, 295, 297, 298, 317, 322, 325, 346, 348, 355, 364, 381, 387, 441, 463, 468, 490], "ζ = 1/2": [48, 48, 75, 75, 76, 76, 93, 93, 102, 102, 123, 123, 127, 127, 133, 133, 147, 147, 151, 151, 172, 172, 189, 189, 190, 190, 213, 213, 217, 217, 230, 230, 236, 236, 241, 241, 253, 253, 254, 254, 274, 274, 279, 279, 308, 308, 316, 316, 321, 321, 353, 353, 360, 360, 362, 362, 462, 462, 478, 478]}, "(0, ζ, 0)": {"ζ = 0": [0, 0, 0, 59, 78, 90, 90, 92, 96, 113, 119, 126, 132, 132, 138, 139, 140, 152, 154, 158, 159, 186, 187, 191, 193, 199, 201, 202, 204, 215, 225, 227, 232, 233, 235, 248, 260, 260, 267, 267, 275, 278, 279, 288, 291, 299, 306, 307, 309, 315, 353, 354, 378, 384, 391, 397, 417, 455, 466, 468], "ζ = 1/4*": [26, 29, 56, 61, 72, 75, 83, 88, 103, 110, 122, 124, 128, 136, 137, 143, 148, 154, 157, 164, 165, 177, 182, 186, 194, 195, 198, 202, 207, 209, 225, 228, 237, 238, 239, 247, 259, 259, 266, 266, 271, 276, 281, 291, 297, 299, 302, 305, 314, 314, 342, 345, 379, 383, 392, 396, 430, 459, 462, 468], "ζ = 1/2": [50, 50, 54, 54, 72, 72, 89, 89, 101, 101, 119, 119, 128, 128, 150, 150, 155, 155, 168, 168, 175, 175, 178, 178, 184, 184, 194, 194, 212, 212, 223, 223, 244, 244, 248, 248, 253, 253, 267, 267, 279, 279, 282, 282, 296, 296, 302, 302, 326, 326, 327, 327, 381, 381, 394, 394, 450, 450, 466, 466]}, "(0, 0, ζ)": {"ζ = 0": [0, 0, 0, 16, 59, 90, 90, 92, 96, 113, 118, 122, 126, 138, 139, 140, 152, 153, 154, 158, 159, 180, 187, 188, 191, 199, 202, 204, 210, 214, 215, 225, 227, 234, 235, 248, 260, 260, 267, 268, 275, 278, 278, 288, 291, 299, 307, 309, 315, 331, 353, 354, 358, 382, 384, 391, 417, 455, 468, 490], "ζ = 1/4*": [27, 41, 44, 63, 75, 88, 89, 93, 94, 99, 109, 112, 118, 132, 133, 142, 143, 147, 154, 159, 170, 180, 185, 187, 193, 194, 207, 214, 215, 221, 223, 225, 229, 234, 238, 241, 252, 259, 260, 265, 270, 271, 278, 278, 299, 300, 319, 325, 325, 335, 344, 349, 355, 363, 376, 376, 445, 461, 468, 486], "ζ = 1/2": [47, 47, 66, 66, 78, 78, 92, 92, 102, 102, 106, 106, 122, 122, 131, 131, 151, 151, 154, 154, 170, 170, 190, 190, 191, 191, 215, 215, 220, 220, 222, 222, 235, 235, 238, 238, 255, 255, 262, 262, 264, 264, 273, 273, 318, 318, 319, 319, 331, 331, 343, 343, 357, 357, 365, 365, 464, 464, 474, 474]}}, "density_of_states": {"bin_width_cm-1": 25, "percent_of_modes": [0, 1, 5, 7, 8, 8, 7, 7, 7, 10, 10, 4, 6, 6, 4, 3, 0, 1, 5, 1]}, "mean_frequency_cm-1": 226, "mean_frequency_by_element_cm-1": {"Na": 177, "Mn": 209, "F": 247}, "debye_temperature_of_the_mean_frequency_K": 433, "widest_gap_cm-1": 20, "branch_groups": [{"branches": 56, "range_cm-1": [0, 397], "kinetic_energy_percent": {"F": 58, "Na": 21, "Mn": 21}}, {"branches": 4, "range_cm-1": [417, 494], "kinetic_energy_percent": {"F": 87}}], "zero_point_energy_meV_per_atom": 42.0, "vibrational_free_energy_meV_per_atom": {"50 K": 42, "100 K": 39, "200 K": 25, "298 K": 0, "600 K": -115, "1000 K": -325}, "vibrational_entropy_J_per_K_mol_atoms": {"50 K": 2.3, "100 K": 8.1, "200 K": 19.3, "298 K": 27.7, "600 K": 44.1, "1000 K": 56.6}, "isochoric_heat_capacity_J_per_K_mol_atoms": {"50 K": 4.9, "100 K": 12.2, "200 K": 19.7, "298 K": 22.2, "600 K": 24.2, "1000 K": 24.7}, "isochoric_specific_heat_at_298_K_J_per_g_K": 0.824, "mean_on_site_force_constant_N_per_m": {"Na": 50, "Mn": 176, "F": 83}, "rms_displacement_along_one_axis_at_298_K_Å": null, "rms_displacement_along_one_axis_at_0_K_Å": null, "rms_displacement_by_axis_at_298_K_Å": null}, "ground_state": {"method": "r²SCAN+U", "program": "dft", "energy_above_hull_meV_per_atom": 0, "magnetic_order": "antiferromagnetic"}, "notes_on_the_results": {"notes": ["The zone's boundary is listed only where a wave doubles the cell. The softest mode there has 54% of its kinetic energy on F, 28% on Na and 18% on Mn, and moves the atoms mostly along b.", "A mode at Γ or on the zone's boundary is too soft, beside the calculation's noise, to be sure of its frequency or that it's real, so the displacements are unsettled and may be far off, and the sums at 50 to 200 K are less sure than the rest.", "The forces are those of its calculated antiferromagnetic order at 0 K."]}, "run_times": {"this_property": ["r²SCAN+U single point (20 atoms, 32 k-points, spin-polarised): 24 s on 4 vCPUs (AMD EPYC).", "r²SCAN+U single point, 80 runs (spin-polarised): from 9 s (20 atoms, 32 k-points) to 31 s (40 atoms, 16 k-points) on 16 vCPUs, summing to 25 min.", "PBEsol+U single point (20 atoms, 36 k-points, spin-polarised): 12 s on 4 vCPUs (AMD EPYC).", "PBEsol+U single point (20 atoms, 150 k-points, spin-polarised): 12 s on 16 vCPUs (AMD EPYC).", "PBEsol+U relaxation (20 atoms, 36 k-points, spin-polarised, 5 steps): 9 s on 16 vCPUs (AMD EPYC).", "PBEsol+U single point with band energies, 2 runs (20 atoms, 150 k-points, spin-polarised): 11 s (bands at 20 k-points) and 15 s (bands at 93 k-points) on 16 vCPUs (AMD EPYC).", "PBEsol+U DFPT permittivity and Born charges with their ground state (20 atoms, 36 k-points, further k-points of its own for the field's response, spin-polarised): 39 s on 16 vCPUs (AMD EPYC).", "phonopy, phonon spectrum and thermal properties from given force constants (20 atoms): 5 s on 4 vCPUs (AMD EPYC).", "phonopy, phonon density of states from given force constants (20 atoms): 2 s on 4 vCPUs (AMD EPYC).", "phonopy, phonon dispersion from given force constants (20 atoms): 2 s on 4 vCPUs (AMD EPYC).", "Together these used 7.0 vCPU-hours."]}}